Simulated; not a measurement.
{"formula": "Nb2P4O15", "space_group": "P2_1", "property": "point defect", "of": {"defect": "S on O's site", "site": ["O", "2a", 0.1606, 0.2149, 0.3159]}, "method": {"name": "HSE06 supercell at one k-point, with the atoms held where r²SCAN left them after a search in PBEsol, and corrected for its size", "program": "VASP 6.6.1, with our DFT code for the band gap and the permittivities, and pydefect 0.10.1 for the correction"}, "notes": ["The remaining notes are on the crystal's structure and ground state.", "In a wide-gap oxide of Ti, V, Nb, Ta, Mo or W, the gap in r²SCAN is typically 0 to 15% below the measured edge of absorption, by our tests."], "caution": "Some of these results are doubtful; see the notes after them.", "values": {"host_band_gap_eV": 5.34, "stable_charges": [4, 3, 2, 0], "further_charges_may_be_stable": true, "transition_levels": [{"charges": "+4/+3", "above_valence_band_eV": 0.67, "below_conduction_band_eV": 4.67}, {"charges": "+3/+2", "above_valence_band_eV": 1.62, "below_conduction_band_eV": 3.72}, {"charges": "+2/0", "above_valence_band_eV": 2.77, "below_conduction_band_eV": 2.57}]}, "structure": {"cell": {"a": 8.435, "b": 6.649, "c": 10.951, "beta": 105.79}, "sites": [["Nb", "2a", 0.1961, 0, 0.4017], ["Nb", "2a", 0.2158, 0.9766, 0.8975], ["P", "2a", 0.1732, 0.6731, 0.1432], ["P", "2a", 0.1901, 0.2971, 0.6577], ["P", "2a", 0.413, 0.6149, 0.6113], ["P", "2a", 0.4163, 0.3512, 0.1456], ["O", "2a", 0.0153, 0.5566, 0.094], ["O", "2a", 0.0355, 0.4152, 0.5983], ["O", "2a", 0.1606, 0.2149, 0.3159], ["O", "2a", 0.1707, 0.809, 0.7769], ["O", "2a", 0.1735, 0.809, 0.2534], ["O", "2a", 0.1993, 0.2271, 0.7909], ["O", "2a", 0.2193, 0.1273, 0.5739], ["O", "2a", 0.2218, 0.7826, 0.0376], ["O", "2a", 0.2815, 0.7108, 0.5113], ["O", "2a", 0.3089, 0.1986, 0.0661], ["O", "2a", 0.319, 0.5193, 0.1975], ["O", "2a", 0.3451, 0.4425, 0.6823], ["O", "2a", 0.4463, 0.0215, 0.4294], ["O", "2a", 0.464, 0.957, 0.9143], ["O", "2a", 0.4818, 0.7692, 0.7213]], "relaxed_in": "r²SCAN", "starting_structure": "a calculated one from the Materials Project"}, "ground_state": {"method": "r²SCAN", "program": "our DFT code", "energy_above_hull_meV_per_atom": 15, "magnetic_order": "none"}, "notes_on_the_results": {"notes": ["Charges from +4 to −2 were calculated, in a supercell of 84 atoms whose images lie 10.7 Å apart. There, at one mean-value k-point, away from Γ, VASP relaxed 25 defect structures with PBEsol, and then, with r²SCAN, the best at each charge that the defect held. A relaxation stops, often at its first step in the second functional, once it is predicted to gain under 4 meV more in the first or 8 meV in the second, and that gain is counted. One that runs out of steps may have up to 50 meV left. The size correction (after Kumagai and Oba) uses a static permittivity of 6.6 to 8.3 by axis. Of two sites it is on the one that is lowest at a charge of 0, by 0.94 eV in PBEsol. Its other charges were started only there, and on another site its levels may differ. Of the 30 sites that O has, only three were calculated.", "VASP then ran HSE06 on five of the defect's structures and on the perfect cell, with the atoms held. Those are the states that were stable in r²SCAN or might become so, and the hybrid hasn't tested any other charge. The valence-band top is the perfect cell's highest level, moved by r²SCAN's step from its k-point to the true top, and the gap of 5.3 eV is HSE06's by our DFT code.", "As the Fermi level rises through the gap, the defect's charge goes from +4 to +3, then +2, then 0. (+4/+3) lies 0.67 eV above the valence-band top and 4.67 eV below the conduction-band bottom. (+3/+2) lies 1.62 eV above the valence-band top and 3.72 eV below the conduction-band bottom. (+2/0) lies 2.77 eV above the valence-band top and 2.57 eV below the conduction-band bottom. It takes more than one electron at once (negative U), and there the charge +1 lies 0.13 eV higher. No negative state was found to be stable in the gap.", "Counting from the valence-band top, the study from r²SCAN's energies, in the same gap, has (+4/+3) at 0.74 eV; (+3/+2) at 1.64 eV; (+2/0) at 2.74 eV.", "At a charge of 0, it has 1 Nb at 2.16 Å, where O had 1 Nb at 1.69 Å, and lies 0.6 Å off the site. At a charge of +2, it has 1 O at 1.62 Å, where O had 1 Nb at 1.69 Å (of which 1 Nb is now 2.44 Å away), and lies 0.7 Å off the site. At a charge of +3, with one unpaired electron and 86% of the atoms' spin on one S and one O, it has 1 O at 1.56 Å, where O had 1 Nb at 1.69 Å (of which 1 Nb is now 2.67 Å away), and lies 1.0 Å off the site. At a charge of +4, with two unpaired electrons and 89% of the atoms' spin on one S and one O, it has 1 O at 1.49 Å, where O had 1 Nb at 1.69 Å (of which 1 Nb is now 3.12 Å away), and lies 1.4 Å off the site.", "At a charge of 0, HSE06 leaves a force of 1.2 eV/Å, net of any in the perfect cell, on an atom, so that state might gain up to some tenths of an eV by relaxing.", "At a charge of +4 at least one starting structure didn't settle, or rearranged the whole cell, and is left out. It didn't settle on every site, so a lower one may have been missed.", "No charge more positive than +4 was calculated, though it may reach one, so a level may be missing. Each charge's spin was chosen at a k-point that splits degenerate levels, and in PBEsol unless another came close there, so a higher one may be the true one. An electron that might trap itself beside it wasn't sought. Only the nearest neighbours are listed, so longer bonds may be left out.", "In the study in r²SCAN, the last hole at a charge of +4 is bound hardly more deeply, if at all, than one that traps itself in the perfect crystal, which gains 1.08 eV with its self-interaction avoided. So it may belong or pass to the host, and that charge may not be stable. In such a compound of Nb, HSE06's gap may be too wide as well as too narrow, and the levels' depths err with it.", "The remaining notes are on the crystal's structure and ground state.", "The crystal's relaxation began in space group P1 with 42 atoms in the primitive cell, and ended within 0.03 Å of the higher symmetry of space group P2_1."], "on_the_method": {"known_error": "This sort of defect wasn't checked systematically, but donors' levels deeper than 0.1 eV were 0.3 eV from measured ones on average, and anion vacancies' 0.5 eV."}}, "run_times": {"this_property": ["Our DFT code, r²SCAN single point, 2 runs (42 atoms): 22 s (18 k-points) and 73 s (72 k-points) on 16 vCPUs (Intel Xeon).", "Our DFT code, HSE06 single point with band energies (42 atoms, 12 k-points, bands at 1 k-point): 7.6 min on 16 vCPUs (Intel Xeon).", "Our DFT code, r²SCAN single point with band energies (42 atoms, 45 k-points, bands at 4 k-points): 46 s on 16 vCPUs (Intel Xeon).", "Our DFT code, r²SCAN DFPT Γ-point phonons, permittivity and Born charges with their ground state (42 atoms, 18 k-points, further k-points of its own for the field's response): 4.5 min on 16 vCPUs (AMD EPYC).", "pydefect, finite-size charge corrections, 29 runs: 1 to 5 s each on 4 vCPUs, summing to 75 s.", "Its runs, timed or not, include those on the perfect crystal, and the semilocal search for the defect's structures."]}}